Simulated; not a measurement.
{"formula": "In4Te3", "space_group": "Pnnm", "property": "the band gap in LAK, TASK, mTASK or HLE17, semilocal stand-ins for a hybrid", "method": {"name": "a meta-GGA made for gaps, starting from the crystal as relaxed in r²SCAN+rVV10", "program": "VASP 6.6.1", "settings": {"functional": "TASK"}, "run_in": "TASK", "in_general": "Each meta-GGA is self-consistent on the ground state's structure and magnetic order, without spin–orbit coupling. Against measured gaps, our mean signed errors for s–p semiconductors and for insulators over 4.5 eV were: TASK +0.1 and −0.5 eV, mTASK +0.4 and +0.5, LAK −0.2 and −2.4, HLE17 −0.3 and −1.7, and r²SCAN −0.6 and −2.5. All were low for oxides with empty d shells, and TASK averaged −0.7 in oxides and fluorides. VASP gives the levels, and our own scripts find the band edges. Any check in GPAW calls Libxc through a wrapper of our own for LAK and HLE17, and makes some of its PAW files afresh."}, "structure": {"cell": {"a": 12.838, "b": 15.713, "c": 4.454}, "sites": [["In", "4g", 0.0257, 0.1852, 0], ["In", "4g", 0.1063, 0.4292, 0], ["In", "4g", 0.1456, 0.0375, 0], ["In", "4g", 0.1554, 0.7145, 0], ["Te", "4g", 0.3525, 0.4241, 0], ["Te", "4g", 0.3598, 0.0961, 0], ["Te", "4g", 0.3628, 0.7758, 0]], "relaxed_in": "r²SCAN+rVV10", "starting_structure": "a measured one from the Crystallography Open Database"}, "values": {"band_gap_in_TASK_in_eV": 0.63, "excess_of_the_least_direct_gap_over_the_band_gap_in_TASK_in_eV": 0}, "notes_on_the_results": {"notes": ["Band gap in TASK, by VASP, on the structure that r²SCAN+rVV10 gave: 0.63 eV, direct, at Γ.", "Band gap in r²SCAN+rVV10 itself, by our DFT code in the ground state: 0.33 eV, direct, at Γ."]}, "run_times": {"this_calculation": ["VASP, TASK ground state and band-edge search (28 atoms, 24 k-points): 92 min on 16 vCPUs (AMD EPYC)."]}}